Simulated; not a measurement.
{"formula": "La2FeN3", "space_group": "Immm", "property": "relaxed structure and formation energy", "method": {"name": "r²SCAN", "program": "dft", "known_error": "On compounds other than oxides and halides in our tests, it missed measured formation enthalpies by 0.06 eV per atom and volumes by 1.6% on average. Its competing phases and elements may have used any of our builds. Put on one zero, their energies agreed within 0.13 meV per atom in nine of ten, but about one magnetic run in fifty ended in another state."}, "notes": ["A learned potential took the relaxation's first steps, and DFT finished it. No distortion of lower symmetry was looked for, except any that an order of spins or orbitals brings, so the crystal may be unstable against one.", "The hull is built from a list of measured and predicted phases of these elements, in the same method. Most of those were relaxed by a learned potential and then loosely by DFT, which in a few left the potential's cell as it was.", "In our tests the cohesive energies of 22 transition metals missed by 0.4 eV per atom on average, and a compound carries its elements' errors in proportion.", "A label such as N1 counts that element's sites, in the structure's order.", "Its gap is called direct or indirect in the zone of the magnetic cell, which is twice as large as the crystal's primitive cell and folds its bands.", "r²SCAN can choose the wrong magnetic order, or give one to a crystal that really has none."], "caution": "Some of these results are doubtful; see the notes after them.", "values": {"formation_energy_eV_per_atom": -1.194, "energy_above_hull_meV_per_atom": 0, "cohesive_energy_eV_per_atom": 5.68, "band_gap_eV": 0.54, "gap_is_direct": false, "least_direct_gap_eV": 0.66, "density_g_per_cm3": 6.96, "volume_Å3_per_atom": 14.93, "magnetic_order": "antiferromagnetic", "kind_of_order_is_decided_in_this_method": true, "net_moment_μB_per_formula_unit": 0.0, "dimensions_of_bonding": 3, "is_polar": false, "nearest_neighbours_Å": {"Fe–N": 1.91, "La–N": 2.51}, "neighbours": {"La": "7 N (1 at 2.51, 2 at 2.63 and 4 at 2.66 Å), 4 Fe at 3.25 Å and 9 La at 3.70 to 3.81 Å", "Fe": "4 N (2 at 1.91 and 2 at 1.98 Å) and 8 La at 3.25 Å", "N1": "2 Fe at 1.91 Å (180° apart) and 4 La at 2.63 Å", "N2": "1 Fe at 1.98 Å and 5 La (1 at 2.51 and 4 at 2.66 Å)"}, "shortest_distances_of_other_pairs_Å": {"Fe–Fe": 3.7}, "lowest_mixture_of_other_formulas": [{"formula": "LaFeN2", "space_group": "P3_121", "share_of_atoms": 0.667, "formation_energy_eV_per_atom": -1.015, "structure_is_from": "Alexandria"}, {"formula": "LaN", "space_group": "I4mm", "share_of_atoms": 0.333, "formation_energy_eV_per_atom": -1.531, "structure_is_from": "our own calculations"}], "energy_above_that_mixture_meV_per_atom": -7}, "structure": {"cell": {"a": 3.696, "b": 3.811, "c": 12.719}, "sites": [["La", "4i", 0, 0, 0.3531], ["Fe", "2a", 0, 0, 0], ["N", "2d", 0.5, 0, 0.5], ["N", "4i", 0, 0, 0.1555]], "relaxed_in": "r²SCAN", "before_relaxation": {"source": "a calculated one, made by putting other elements into a structure from the Materials Project or the Crystallography Open Database and relaxing it with the learned potential PET-OMat", "space_group": "Immm", "cell": {"a": 3.648, "b": 3.838, "c": 12.723}, "sites": [["La", "4i", 0, 0, 0.355], ["Fe", "2a", 0, 0, 0], ["N", "2d", 0.5, 0, 0.5], ["N", "4i", 0, 0, 0.1538]]}}, "notes_on_the_results": {"notes": ["Through its 7 N, La shares faces with 2 La, edges with 7 La and 4 Fe, and corners with 6 La and 1 Fe. Through its 4 N, Fe shares edges with 8 La, and corners with 2 La and 2 Fe (Fe–N–Fe 180°).", "The formation energy is relative to double hcp La, ferromagnetic bcc Fe and N₂ molecules.", "The LaN in the mixture lies 12 meV per atom below a measured form, which is in space group Fm-3m (COD 1537959).", "Another structure of this formula, one from Alexandria in space group C2/c, lies 3 meV per atom below the crystal, which counts as a tie, and its volume is about 2% larger.", "The relaxed crystal is itself among the listed phases, one built by analogy with a form of MnTh₂N₃.", "Without a U, the gap in r²SCAN of a compound with moments on an open d shell can be several times too narrow."]}, "run_times": {"relaxation_and_ground_state": ["r²SCAN single point, 6 runs (6 atoms): from 8 s (480 k-points, light settings) to 23 s (972 k-points, spin-polarised) on 4 vCPUs (AMD EPYC), summing to 89 s.", "r²SCAN single point, 6 runs (spin-polarised): from 11 s (12 atoms, 240 k-points, light settings) to 29 s (24 atoms, 144 k-points, light settings) on 16 vCPUs (AMD EPYC), summing to 87 s.", "r²SCAN relaxation, 2 runs (spin-polarised): 10 s (12 atoms, 108 k-points, 5 steps) and 11 s (6 atoms, 400 k-points, 6 steps) on 16 vCPUs (AMD EPYC).", "r²SCAN single point with band energies, 3 runs (12 atoms, 200 k-points, spin-polarised): from 15 s (bands at 15 k-points) to 27 s (bands at 199 k-points) on 16 vCPUs (AMD EPYC), summing to 60 s.", "Together these used 51 vCPU-minutes."]}}